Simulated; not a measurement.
{"formula": "Pd2AgBi", "space_group": "Fm-3m", "property": "relaxed structure and formation energy", "method": {"name": "r²SCAN", "program": "dft", "known_error": "On compounds other than oxides and halides in our tests, it missed measured formation enthalpies by 0.06 eV per atom and volumes by 1.6% on average. Its competing phases and elements may have used one too. Put on one zero, their energies agreed within 0.13 meV per atom in nine of ten, but about one magnetic run in fifty ended in another state."}, "notes": ["A learned potential took the relaxation's first steps, and DFT finished it. No distortion of lower symmetry was looked for, except any that an order of spins or orbitals brings, so the crystal may be unstable against one.", "The values with spin–orbit coupling rest on a further run, with no atom moved. All the others leave it out. In our tests on four compounds of Pb, formation energies lay 0.12 eV per atom below measured enthalpies on average without the coupling, and 0.03 below with it.", "The hull is built from a list of measured and predicted phases of these elements, in the same method. Most of those were relaxed by a learned potential and then loosely by DFT, which in a few left the potential's cell as it was.", "In our tests the cohesive energies of 22 transition metals missed by 0.4 eV per atom on average, and a compound carries its elements' errors in proportion.", "Without spin–orbit coupling, which lowers free atoms of Tl, Pb, Bi and Po, the cohesive energy is too high.", "The states at the Fermi level are averaged over about 0.1 eV.", "The formation energy is relative to fcc Pd (ferromagnetic in r²SCAN, unlike the real metal; the moments lower that metal by about 10 meV per Pd atom), fcc Ag and rhombohedral Bi.", "Our list of phases has no other structure of this formula, so none was compared.", "The relaxed crystal is itself among the listed phases, one from the Materials Project."], "structure": {"cell": {"a": 6.626}, "sites": [["Pd", "8c", 0.25, 0.25, 0.25], ["Ag", "4a", 0, 0, 0], ["Bi", "4b", 0.5, 0.5, 0.5]], "relaxed_in": "r²SCAN", "before_relaxation": {"source": "a calculated one from the Materials Project", "space_group": "Fm-3m", "cell": {"a": 6.628}, "sites": [["Pd", "8c", 0.25, 0.25, 0.25], ["Ag", "4a", 0, 0, 0], ["Bi", "4b", 0.5, 0.5, 0.5]]}}, "values": {"formation_energy_eV_per_atom": -0.191, "energy_above_hull_meV_per_atom": 17, "cohesive_energy_eV_per_atom": 3.53, "band_gap_eV": 0.0, "states_at_fermi_level_per_eV_per_atom": 0.34, "unenhanced_sommerfeld_coefficient_mJ_per_K2_per_mol_of_atoms": 0.8, "density_g_per_cm3": 12.1, "volume_Å3_per_atom": 18.18, "magnetic_order": "none", "formation_energy_with_spin_orbit_eV_per_atom": -0.133, "band_gap_with_spin_orbit_eV": 0.0, "states_at_fermi_level_with_spin_orbit_per_eV_per_atom": 0.36, "dimensions_of_bonding": 3, "is_polar": false, "nearest_neighbours_Å": {"Pd–Ag": 2.87, "Pd–Bi": 2.87}, "neighbours": {"Pd": "4 Bi at 2.87 Å, 4 Ag at 2.87 Å and 6 Pd at 3.31 Å", "Ag": "8 Pd at 2.87 Å and 6 Bi at 3.31 Å", "Bi": "8 Pd at 2.87 Å and 6 Ag at 3.31 Å"}, "lowest_mixture_of_other_formulas": [{"formula": "Pd5Bi2", "space_group": "C2/m", "share_of_atoms": 0.389, "formation_energy_eV_per_atom": -0.256, "structure_is_from": "the Materials Project"}, {"formula": "PdAg3", "space_group": "P4/mmm", "share_of_atoms": 0.333, "formation_energy_eV_per_atom": -0.075, "structure_is_by_analogy": true}, {"formula": "PdBi", "space_group": "P6_3/mmc", "share_of_atoms": 0.278, "formation_energy_eV_per_atom": -0.298, "structure_is_from": "the Materials Project"}], "energy_above_that_mixture_meV_per_atom": 17}, "notes_on_the_results": {"notes": ["No lower state came from starting with parallel spins."]}, "run_times": {"relaxation_and_ground_state": ["The learned potential PET-MAD, first guess at the structure, which DFT may not use (4 atoms): 13 s on 4 vCPUs (AMD EPYC).", "r²SCAN single point, 4 runs (4 atoms): from 2 s (432 k-points, spin-polarised, light settings) to 5 s (432 k-points, light settings) on 4 vCPUs, summing to 14 s.", "r²SCAN relaxation, 2 runs (4 atoms): 6 s (8×8×8 k-mesh, 5 steps) and 10 s (14×14×14 k-mesh, 4 steps) on 4 vCPUs.", "r²SCAN single point with band energies (4 atoms, 9×9×9 k-mesh, bands at 108 k-points): 9 s on 4 vCPUs (Intel Xeon Platinum 8488C).", "r²SCAN single point with density of states (4 atoms, 12×12×12 k-mesh): 6 s on 4 vCPUs (Intel Xeon 6975P-C).", "r²SCAN+SOC single point with density of states (4 atoms, 12×12×12 k-mesh): 44 s on 4 vCPUs (Intel Xeon Platinum 8259CL).", "Together these used 6.8 vCPU-minutes."]}}